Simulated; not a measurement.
{"formula": "BaSr2AlO4F", "space_group": "I4/mcm", "property": "Bader charges", "method": {"name": "r²SCAN, with Bader's analysis of the density", "program": "our DFT code", "known_error": "In our tests on over 100 crystals, our DFT code's and VASP's mean charges of an element differed by 0.01 e in the median, and by about 0.3 e at most, in perchlorates, where our DFT code's match a calculation with all the electrons."}, "notes": ["A Bader charge is not an oxidation state: in a salt it's usually smaller, and in an alloy it also counts how the atoms share the space.", "Our own script averages the atoms' charges, and gives any maximum of the density on a bond between two like atoms of a non-metal or metalloid to those atoms.", "The remaining notes are on the crystal's structure and ground state.", "The gap in r²SCAN is typically 20 to 30% too narrow, by our tests."], "structure": {"cell": {"a": 6.901, "c": 11.207}, "sites": [["Ba", "4a", 0, 0, 0.25], ["Sr", "8h", 0.1688, 0.6688, 0], ["Al", "4b", 0, 0.5, 0.25], ["O", "16l", 0.1384, 0.6384, 0.3535], ["F", "4c", 0, 0, 0]], "relaxed_in": "r²SCAN", "starting_structure": "a calculated one from the Materials Cloud three-dimensional crystals database, as copied in the data set Massive Atomic Diversity"}, "values": {"mean_charges_e": {"Ba": 1.58, "Sr": 1.6, "Al": 2.52, "O": -1.61, "F": -0.86}, "mean_basin_volumes_Å3": {"Ba": 22.6, "Sr": 15.7, "Al": 3.6, "O": 15.8, "F": 12.8}}, "ground_state": {"method": "r²SCAN", "program": "our DFT code", "energy_above_hull_meV_per_atom": 0, "magnetic_order": "none"}, "run_times": {"this_property": ["Our DFT code, r²SCAN single point with Bader charges (18 atoms, 144 k-points): 10 s on 4 vCPUs (AMD EPYC)."]}}